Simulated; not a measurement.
{"formula": "SrCaAu3", "space_group": "Cmcm", "property": "plasma frequency and Fermi velocity", "method": {"name": "r²SCAN", "program": "The DFT code and BoltzTraP2 26.3.1", "known_error": "In our tests on 28 metals, its plasma frequencies missed the measured ones by 13% in the median and were mostly too high, most of all in the magnets Fe and FeSn, at 1.7 and 2.6 times the measured."}, "notes": ["BoltzTraP2 interpolated the bands from 1116 irreducible k-points. The sums over the Fermi surface are at 300 K, without spin–orbit coupling. The plasma frequency is Drude's, unscreened. All electrons are taken to have one mean free path λ, which isn't calculated. Correlations that make electrons heavier are left out."], "structure": {"cell": {"a": 3.978, "b": 28.268, "c": 4.541}, "sites": [["Sr", "4c", 0, 0.0734, 0.25], ["Ca", "4c", 0, 0.7934, 0.25], ["Au", "4c", 0, 0.3757, 0.25], ["Au", "4c", 0, 0.4729, 0.25], ["Au", "4c", 0, 0.6847, 0.25]], "relaxed_in": "r²SCAN", "starting_structure": "a calculated one from the Alexandria database"}, "values": {"plasma_frequency_eV": 3.98, "rms_fermi_velocity_1e5_m_per_s": 6.54, "resistivity_times_mean_free_path_1e-16_ohm_m2": 21.7, "lowest_plasma_frequency_eV": 3.69, "highest_plasma_frequency_eV": 4.44, "resistivity_times_mean_free_path_along_best_axis_1e-16_ohm_m2": 17.4, "resistivity_times_mean_free_path_along_worst_axis_1e-16_ohm_m2": 25.7}, "ground_state": {"method": "r²SCAN", "program": "dft", "energy_above_hull_meV_per_atom": 6, "magnetic_order": "none"}, "notes_on_the_results": {"notes": ["The plasma frequency is 4.44 eV along c, 3.76 along b and 3.69 along a, with a root mean square of 3.98. On their own k-mesh, these sums have 0.36 states per eV and atom at the Fermi level.", "The resistivity times λ is 17.4 × 10⁻¹⁶ Ω m² along c, 23.9 along b and 25.7 along a, with a harmonic mean of 21.7."]}, "run_times": {"this_property": ["r²SCAN single point with band energies, 8 runs (10 atoms, 200 k-points): from 13 s (bands at 81 k-points) to 39 s (bands at 558 k-points) on 16 vCPUs, summing to 3.7 min.", "BoltzTraP2, band interpolation and Boltzmann transport, 4 runs (10 atoms, 5 bands): from 5 s (179 irreducible k-points) to 13 s (1,116 irreducible k-points) on 4 vCPUs (AMD EPYC), summing to 30 s.", "Together these used 61 vCPU-minutes."]}}